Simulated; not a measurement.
{"formula": "LuPtBi", "space_group": "F-43m", "property": "sound speeds, the Debye temperature, and rough estimates of the thermal conductivity", "method": {"name": "Christoffel's equation for sound, starting from the crystal as relaxed in LAK", "program": "VASP 6.6.1", "run_in": "LAK", "by_quantity": ["Debye temperature, longitudinal speed of sound, transverse speed of sound: LAK, from the elastic constants"], "in_general": "The elastic constants, from strained cells in the ground state's own method, give the speeds and the Debye temperature. Cahill's model gives the conductivity of a glass, and Slack's formula a rough one for the crystal, with no scattering calculated and the anharmonicity guessed from Poisson's ratio. In our test on 51 measured crystals, with r²SCAN's elastic constants, Slack's was typically off by a factor of 2.6, either way. The ground state's own program gives the stresses. Our own scripts fit the elastic constants to them, and apply the published formulas."}, "structure": {"cell": {"a": 6.734}, "sites": [["Lu", "4a", 0, 0, 0], ["Pt", "4c", 0.25, 0.25, 0.25], ["Bi", "4b", 0.5, 0.5, 0.5]], "relaxed_in": "LAK", "starting_structure": "a calculated one from the Materials Project"}, "values": {"longitudinal_sound_speed_of_a_polycrystal_in_km/s": 3.42, "shear_sound_speed_of_a_polycrystal_in_km/s": 1.85, "Debye_mean_of_the_sound_speeds_in_km/s": 2.07, "highest_sound_speed_in_any_direction_in_km/s": 3.46, "lowest_sound_speed_in_any_direction_in_km/s": 1.77, "acoustic_impedance_of_a_polycrystal_in_MRayl": 43.1, "Debye_temperature_from_the_elastic_constants_in_K": 209, "least_lattice_thermal_conductivity_at_300_K_by_Cahill's_model_in_W/(m_K)": 0.44, "lattice_thermal_conductivity_at_300_K_by_Slack's_formula_in_W/(m_K)": null}, "notes_on_the_results": {"notes": ["Sound, from the elastic constants by VASP's LAK: in a polycrystal 3.42 km/s lengthwise and 1.85 in shear, from a bulk modulus of 89.8 GPa, a shear modulus of 43.2 GPa and a density of 12.60 g/cm³. Its acoustic impedance is 43.1 MRayl.", "The three waves' speeds in km/s are 3.36, 1.91 and 1.91 along a. Over all directions they range from 1.77 to 3.46.", "Debye temperature: 209 K, from a mean speed of 2.07 km/s, which is over the single crystal's directions and weights the slowest waves most.", "Cahill's model gives 0.44 W/(m K) at 300 K for the conductivity that its lattice would have as a glass, which is roughly the least that it could have.", "In LAK it is a metal, whose electrons carry and scatter heat, so Slack's estimate is left out."]}, "run_times": {"this_calculation": ["The learned potential PET-OMat, finite-difference Hessian to precondition DFT's relaxation, 2 runs (3 atoms): 8 s each on 4 vCPUs (AMD EPYC).", "VASP, LAK relaxation in a fixed cell for the elastic constants (3 atoms, 16×16×16 k-mesh, 3 steps): 12 min on 32 vCPUs (Intel Xeon).", "VASP, LAK relaxation in a fixed cell for the elastic constants (3 atoms, 16×16×16 k-mesh, 4 steps): 19 min on 16 vCPUs (Intel Xeon).", "Together these used 12 vCPU-hours."]}}